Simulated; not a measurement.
{"material": "amorphous Al₀.₈Ga₀.₂O₁.₅ on GaN", "family": "amorphous insulators on GaN and silicon carbide", "design": {"channel": "GaN", "host": "Al", "guest": "Ga", "share": 0.2, "nitrogen": 0}, "what": "one periodic stack of amorphous Al₀.₈Ga₀.₂O₁.₅ and GaN(0001), with two interfaces", "formula": "Al40Ga130H18N120O84", "method": "Quenched from the melt with the learned potential PET-MAD, and partly relaxed in r²SCAN with the channel's inner planes held. The barriers use this stack's line-up, HSE06 edges for the channel, and dielectric-dependent PBE0 edges for the vibrating glass. The channel is two mirrored halves, whose backs are capped with hydrogen and face each other across a gap.", "check_against_measurements": {"summary": "Barriers for holes were compared with 18 photoemission values from three groups, mostly of simple oxides on GaN. A change of insulator within one group's values was 0.63 eV off, against 1.03 eV for predicting no change, but among the metal oxides alone it was hardly better than predicting no change. Barriers for electrons failed the same check (1.6 eV off, no better than no change), and oxynitrides, the interface's own dipole and the other properties are unchecked.", "properties": {"barrier for holes": {"bar": "missed, with an error in a change of 0.63 eV, where 0.5 was allowed and predicting no change gives 1.03", "least_change_taken_as_resolved": "0.65 eV"}}, "failed": {"barrier for electrons": "an error in a change of 1.63 eV, against a bar of 0.50 and 1.60 for predicting no change"}}, "known_limit": "Against 12 measured cases on GaN and SiC, ten of this method's conduction edges were within about 0.8 eV, as often high as low. MgO's was about 3 eV too low, and that of an oxide of Al and Ti 1.5 eV too high. So a change in the barrier for electrons between insulators was no better than predicting none.", "caveats": ["By our own rule, a cell is partly crystallised if its cations' strongest Bragg peak is over half a perfect crystal's. Glassy ones have 0.15 to 0.4 of it, and some lie between.", "The hybrid's gaps of these glasses can miss those of real films by about 2 eV either way. Silica's is 9.9 eV against a measured 8.9 (Afanas'ev and Stesmans, 2000), and MgO's barriers on GaN are 2.3 eV for holes and 0.1 for electrons, against a measured 1.2 and 2.8 (Supardan and colleagues, 2019)."], "against_photoemission": "This very pair wasn't compared. In the check's Al₂O₃ on GaN, the insulator's conduction edge over the channel's valence edge is 0.13 eV above the median of 3 series of measurements (whose values span 0.8 eV), and the barrier for holes is within 0.1 eV of the median of 2 series of measurements (whose values span 0.8 eV). This design may miss by another amount.", "quench_ps": 13.8, "partly_crystallised": false, "strongest_bragg_peak_of_the_cations": 0.34, "barriers_ev": {"electrons": 1.72, "holes": 1.726}, "r2scan_gap_at_one_k_point_ev": 2.248, "largest_force_left_ev_angstrom": 0.07, "structure_from_learned_potential": {"lattice_angstrom": [[9.567, 5.524, 0.0], [-9.567, 5.524, 0.0], [0.0, 0.0, 45.684]], "sites_fractional": [["Ga", 0.0095, 0.508, 0.6152], ["Ga", 0.1714, 0.8364, 0.6136], ["Ga", 0.0046, 0.003, 0.6128], ["Ga", 0.1751, 0.3437, 0.6173], ["Ga", 0.3417, 0.6693, 0.6131], ["Ga", 0.3393, 0.172, 0.6121], ["Ga", 0.509, 0.5003, 0.6144], ["Ga", 0.6694, 0.8284, 0.6116], ["Ga", 0.5074, 0.9999, 0.6137], ["Ga", 0.6686, 0.3319, 0.6159], ["Ga", 0.8414, 0.6686, 0.6146], ["Ga", 0.8424, 0.1731, 0.6129], ["N", 0.1758, 0.673, 0.5994], ["N", 0.3406, 0.0031, 0.6009], ["N", 0.1712, 0.174, 0.6005], ["N", 0.3438, 0.5029, 0.6005], ["N", 0.5058, 0.8354, 0.599], ["N", 0.5066, 0.3345, 0.5997], ["N", 0.674, 0.6646, 0.599], ["N", 0.836, 0.001, 0.6005], ["N", 0.6722, 0.1684, 0.6003], ["N", 0.8369, 0.4983, 0.6017], ["N", 0.0047, 0.8363, 0.5995], ["N", 0.0077, 0.3403, 0.6005], ["Ga", 0.1677, 0.6674, 0.5572], ["Ga", 0.3341, 0.9998, 0.5574], ["Ga", 0.1672, 0.1686, 0.5576], ["Ga", 0.3346, 0.4996, 0.5578], ["Ga", 0.5001, 0.8332, 0.5567], ["Ga", 0.5015, 0.3339, 0.5571], ["Ga", 0.6674, 0.6654, 0.5569], ["Ga", 0.8336, 0.0002, 0.5571], ["Ga", 0.6672, 0.1672, 0.5575], ["Ga", 0.8338, 0.4993, 0.5582], ["Ga", 0.0001, 0.8332, 0.5571], ["Ga", 0.002, 0.3352, 0.5578], ["N", 0.0, 0.5, 0.5433], ["N", 0.1667, 0.8333, 0.5433], ["N", 0.0, 0.0, 0.5433], ["N", 0.1667, 0.3333, 0.5433], ["N", 0.3333, 0.6667, 0.5433], ["N", 0.3333, 0.1667, 0.5433], ["N", 0.5, 0.5, 0.5433], ["N", 0.6667, 0.8333, 0.5433], ["N", 0.5, 0.0, 0.5433], ["N", 0.6667, 0.3333, 0.5433], ["N", 0.8333, 0.6667, 0.5433], ["N", 0.8333, 0.1667, 0.5433], ["Ga", 0.0, 0.5, 0.5005], ["Ga", 0.1667, 0.8333, 0.5005], ["Ga", 0.0, 0.0, 0.5005], ["Ga", 0.1667, 0.3333, 0.5005], ["Ga", 0.3333, 0.6667, 0.5005], ["Ga", 0.3333, 0.1667, 0.5005], ["Ga", 0.5, 0.5, 0.5005], ["Ga", 0.6667, 0.8333, 0.5005], ["Ga", 0.5, 0.0, 0.5005], ["Ga", 0.6667, 0.3333, 0.5005], ["Ga", 0.8333, 0.6667, 0.5005], ["Ga", 0.8333, 0.1667, 0.5005], ["N", 0.1667, 0.6667, 0.4865], ["N", 0.3333, 1.0, 0.4865], ["N", 0.1667, 0.1667, 0.4865], ["N", 0.3333, 0.5, 0.4865], ["N", 0.5, 0.8333, 0.4865], ["N", 0.5, 0.3333, 0.4865], ["N", 0.6667, 0.6667, 0.4865], ["N", 0.8333, 1.0, 0.4865], ["N", 0.6667, 0.1667, 0.4865], ["N", 0.8333, 0.5, 0.4865], ["N", 0.0, 0.8333, 0.4865], ["N", 1.0, 0.3333, 0.4865], ["Ga", 0.1667, 0.6667, 0.4436], ["Ga", 0.3333, 1.0, 0.4436], ["Ga", 0.1667, 0.1667, 0.4436], ["Ga", 0.3333, 0.5, 0.4436], ["Ga", 0.5, 0.8333, 0.4436], ["Ga", 0.5, 0.3333, 0.4436], ["Ga", 0.6667, 0.6667, 0.4436], ["Ga", 0.8333, 1.0, 0.4436], ["Ga", 0.6667, 0.1667, 0.4436], ["Ga", 0.8333, 0.5, 0.4436], ["Ga", 0.0, 0.8333, 0.4436], ["Ga", 1.0, 0.3333, 0.4436], ["N", 0.0, 0.5, 0.4296], ["N", 0.1667, 0.8333, 0.4296], ["N", 0.0, 0.0, 0.4296], ["N", 0.1667, 0.3333, 0.4296], ["N", 0.3333, 0.6667, 0.4296], ["N", 0.3333, 0.1667, 0.4296], ["N", 0.5, 0.5, 0.4296], ["N", 0.6667, 0.8333, 0.4296], ["N", 0.5, 0.0, 0.4296], ["N", 0.6667, 0.3333, 0.4296], ["N", 0.8333, 0.6667, 0.4296], ["N", 0.8333, 0.1667, 0.4296], ["Ga", 0.0, 0.5, 0.3868], ["Ga", 0.1667, 0.8333, 0.3868], ["Ga", 0.0, 0.0, 0.3868], ["Ga", 0.1667, 0.3333, 0.3868], ["Ga", 0.3333, 0.6667, 0.3868], ["Ga", 0.3333, 0.1667, 0.3868], ["Ga", 0.5, 0.5, 0.3868], ["Ga", 0.6667, 0.8333, 0.3868], ["Ga", 0.5, 0.0, 0.3868], ["Ga", 0.6667, 0.3333, 0.3868], ["Ga", 0.8333, 0.6667, 0.3868], ["Ga", 0.8333, 0.1667, 0.3868], ["N", 0.1667, 0.6667, 0.3728], ["N", 0.3333, 1.0, 0.3728], ["N", 0.1667, 0.1667, 0.3728], ["N", 0.3333, 0.5, 0.3728], ["N", 0.5, 0.8333, 0.3728], ["N", 0.5, 0.3333, 0.3728], ["N", 0.6667, 0.6667, 0.3728], ["N", 0.8333, 1.0, 0.3728], ["N", 0.6667, 0.1667, 0.3728], ["N", 0.8333, 0.5, 0.3728], ["N", 0.0, 0.8333, 0.3728], ["N", 1.0, 0.3333, 0.3728], ["H", 0.3333, 1.0, 0.3504], ["H", 0.1667, 0.1667, 0.3504], ["H", 0.3333, 0.5, 0.3504], ["H", 0.5, 0.8333, 0.3504], ["H", 0.6667, 0.6667, 0.3504], ["H", 0.6667, 0.1667, 0.3504], ["H", 0.8333, 0.5, 0.3504], ["H", 0.0, 0.8333, 0.3504], ["H", 1.0, 0.3333, 0.3504], ["Ga", 0.0055, 0.5024, 0.9986], ["Ga", 0.1625, 0.831, 0.9998], ["Ga", 0.9984, 0.998, 0.0021], ["Ga", 0.1626, 0.334, 0.0005], ["Ga", 0.3333, 0.6744, 0.0009], ["Ga", 0.3335, 0.1692, 0.0024], ["Ga", 0.5016, 0.5034, 0.0015], ["Ga", 0.6553, 0.8288, 0.9952], ["Ga", 0.5029, 0.0043, 0.0019], ["Ga", 0.6673, 0.3319, 0.9995], ["Ga", 0.8292, 0.6694, 0.9983], ["Ga", 0.8336, 0.1686, 0.0003], ["N", 0.1639, 0.6675, 0.015], ["N", 0.3306, 0.9994, 0.0134], ["N", 0.1651, 0.1684, 0.015], ["N", 0.3313, 0.5022, 0.0127], ["N", 0.5018, 0.8365, 0.015], ["N", 0.5027, 0.3354, 0.0145], ["N", 0.6652, 0.6721, 0.0138], ["N", 0.8269, 0.9958, 0.0114], ["N", 0.6699, 0.1711, 0.0153], ["N", 0.8347, 0.5019, 0.0113], ["N", 0.9982, 0.8322, 0.015], ["N", 0.9987, 0.3349, 0.0146], ["Ga", 0.166, 0.6666, 0.057], ["Ga", 0.3325, 0.999, 0.0568], ["Ga", 0.1661, 0.167, 0.0574], ["Ga", 0.3329, 0.5003, 0.0564], ["Ga", 0.5012, 0.8335, 0.0569], ["Ga", 0.5012, 0.3338, 0.0571], ["Ga", 0.6674, 0.6688, 0.0563], ["Ga", 0.8308, 0.9983, 0.0558], ["Ga", 0.6675, 0.1677, 0.0573], ["Ga", 0.8341, 0.5007, 0.0555], ["Ga", 0.9998, 0.8325, 0.057], ["Ga", 0.9997, 0.3339, 0.0569], ["N", 0.0, 0.5, 0.0709], ["N", 0.1667, 0.8333, 0.0709], ["N", 0.0, 0.0, 0.0709], ["N", 0.1667, 0.3333, 0.0709], ["N", 0.3333, 0.6667, 0.0709], ["N", 0.3333, 0.1667, 0.0709], ["N", 0.5, 0.5, 0.0709], ["N", 0.6667, 0.8333, 0.0709], ["N", 0.5, 0.0, 0.0709], ["N", 0.6667, 0.3333, 0.0709], ["N", 0.8333, 0.6667, 0.0709], ["N", 0.8333, 0.1667, 0.0709], ["Ga", 0.0, 0.5, 0.1137], ["Ga", 0.1667, 0.8333, 0.1137], ["Ga", 0.0, 0.0, 0.1137], ["Ga", 0.1667, 0.3333, 0.1137], ["Ga", 0.3333, 0.6667, 0.1137], ["Ga", 0.3333, 0.1667, 0.1137], ["Ga", 0.5, 0.5, 0.1137], ["Ga", 0.6667, 0.8333, 0.1137], ["Ga", 0.5, 0.0, 0.1137], ["Ga", 0.6667, 0.3333, 0.1137], ["Ga", 0.8333, 0.6667, 0.1137], ["Ga", 0.8333, 0.1667, 0.1137], ["N", 0.1667, 0.6667, 0.1277], ["N", 0.3333, 1.0, 0.1277], ["N", 0.1667, 0.1667, 0.1277], ["N", 0.3333, 0.5, 0.1277], ["N", 0.5, 0.8333, 0.1277], ["N", 0.5, 0.3333, 0.1277], ["N", 0.6667, 0.6667, 0.1277], ["N", 0.8333, 1.0, 0.1277], ["N", 0.6667, 0.1667, 0.1277], ["N", 0.8333, 0.5, 0.1277], ["N", 0.0, 0.8333, 0.1277], ["N", 1.0, 0.3333, 0.1277], ["Ga", 0.1667, 0.6667, 0.1706], ["Ga", 0.3333, 1.0, 0.1706], ["Ga", 0.1667, 0.1667, 0.1706], ["Ga", 0.3333, 0.5, 0.1706], ["Ga", 0.5, 0.8333, 0.1706], ["Ga", 0.5, 0.3333, 0.1706], ["Ga", 0.6667, 0.6667, 0.1706], ["Ga", 0.8333, 1.0, 0.1706], ["Ga", 0.6667, 0.1667, 0.1706], ["Ga", 0.8333, 0.5, 0.1706], ["Ga", 0.0, 0.8333, 0.1706], ["Ga", 1.0, 0.3333, 0.1706], ["N", 0.0, 0.5, 0.1846], ["N", 0.1667, 0.8333, 0.1846], ["N", 0.0, 0.0, 0.1846], ["N", 0.1667, 0.3333, 0.1846], ["N", 0.3333, 0.6667, 0.1846], ["N", 0.3333, 0.1667, 0.1846], ["N", 0.5, 0.5, 0.1846], ["N", 0.6667, 0.8333, 0.1846], ["N", 0.5, 0.0, 0.1846], ["N", 0.6667, 0.3333, 0.1846], ["N", 0.8333, 0.6667, 0.1846], ["N", 0.8333, 0.1667, 0.1846], ["Ga", 0.0, 0.5, 0.2274], ["Ga", 0.1667, 0.8333, 0.2274], ["Ga", 0.0, 0.0, 0.2274], ["Ga", 0.1667, 0.3333, 0.2274], ["Ga", 0.3333, 0.6667, 0.2274], ["Ga", 0.3333, 0.1667, 0.2274], ["Ga", 0.5, 0.5, 0.2274], ["Ga", 0.6667, 0.8333, 0.2274], ["Ga", 0.5, 0.0, 0.2274], ["Ga", 0.6667, 0.3333, 0.2274], ["Ga", 0.8333, 0.6667, 0.2274], ["Ga", 0.8333, 0.1667, 0.2274], ["N", 0.1667, 0.6667, 0.2414], ["N", 0.3333, 1.0, 0.2414], ["N", 0.1667, 0.1667, 0.2414], ["N", 0.3333, 0.5, 0.2414], ["N", 0.5, 0.8333, 0.2414], ["N", 0.5, 0.3333, 0.2414], ["N", 0.6667, 0.6667, 0.2414], ["N", 0.8333, 1.0, 0.2414], ["N", 0.6667, 0.1667, 0.2414], ["N", 0.8333, 0.5, 0.2414], ["N", 0.0, 0.8333, 0.2414], ["N", 1.0, 0.3333, 0.2414], ["H", 0.3333, 1.0, 0.2637], ["H", 0.1667, 0.1667, 0.2637], ["H", 0.3333, 0.5, 0.2637], ["H", 0.5, 0.8333, 0.2637], ["H", 0.6667, 0.6667, 0.2637], ["H", 0.6667, 0.1667, 0.2637], ["H", 0.8333, 0.5, 0.2637], ["H", 0.0, 0.8333, 0.2637], ["H", 1.0, 0.3333, 0.2637], ["Ga", 0.726, 0.1361, 0.8287], ["Al", 0.0935, 0.2684, 0.7775], ["O", 0.4915, 0.8049, 0.7083], ["Ga", 0.9183, 0.0937, 0.6771], ["O", 0.8548, 0.9128, 0.7395], ["O", 0.8418, 0.1834, 0.6542], ["Al", 0.4177, 0.4658, 0.839], ["Al", 0.2091, 0.3338, 0.7109], ["O", 0.1118, 0.1454, 0.7992], ["O", 0.3328, 0.2031, 0.9621], ["O", 0.7924, 0.543, 0.8897], ["O", 0.9095, 0.6717, 0.7603], ["O", 0.153, 0.8611, 0.6536], ["Ga", 0.884, 0.9488, 0.8324], ["Al", 0.2062, 0.8051, 0.8881], ["O", 0.0788, 0.332, 0.9051], ["Al", 0.6992, 0.3209, 0.7267], ["Ga", 0.5469, 0.6343, 0.9329], ["O", 0.9582, 0.4345, 0.8622], ["O", 0.4829, 0.376, 0.9085], ["O", 0.833, 0.7085, 0.9598], ["Al", 0.6055, 0.702, 0.8664], ["Al", 0.863, 0.7301, 0.8831], ["O", 0.7449, 0.9618, 0.6894], ["O", 0.1227, 0.7991, 0.9592], ["O", 0.6605, 0.2029, 0.7595], ["O", 0.5702, 0.8483, 0.8655], ["O", 0.0471, 0.058, 0.8554], ["O", 0.0596, 0.2989, 0.8401], ["O", 0.3675, 0.5455, 0.9175], ["O", 0.1161, 0.9685, 0.7592], ["O", 0.3044, 0.1338, 0.8275], ["O", 0.5561, 0.4884, 0.6543], ["O", 0.125, 0.8726, 0.8062], ["Al", 0.8721, 0.6458, 0.7239], ["O", 0.27, 0.7809, 0.8539], ["Al", 0.5527, 0.5084, 0.7233], ["O", 0.3581, 0.6851, 0.6537], ["O", 0.6562, 0.9394, 0.7522], ["O", 0.8433, 0.2015, 0.9602], ["Al", 0.5196, 0.8236, 0.6694], ["O", 0.105, 0.4273, 0.7889], ["Al", 0.4767, 0.8777, 0.9406], ["O", 0.0559, 0.5695, 0.6533], ["Ga", 0.2782, 0.3721, 0.9015], ["O", 0.6917, 0.1678, 0.7072], ["O", 0.8953, 0.3991, 0.7428], ["Ga", 0.177, 0.0272, 0.6687], ["Al", 0.1196, 0.7558, 0.8331], ["O", 0.0753, 0.6027, 0.8134], ["O", 0.2219, 0.3188, 0.7501], ["O", 0.3332, 0.7336, 0.9637], ["O", 0.9878, 0.8708, 0.908], ["O", 0.5388, 0.0376, 0.8438], ["Al", 0.9895, 0.8345, 0.9461], ["O", 0.2124, 0.7184, 0.6947], ["O", 0.6698, 0.6919, 0.9018], ["Al", 0.9199, 0.4936, 0.8952], ["Al", 0.2091, 0.6198, 0.7876], ["Al", 0.4167, 0.7735, 0.8394], ["O", 0.3654, 0.7424, 0.8025], ["O", 0.0265, 0.7577, 0.8639], ["Al", 0.1784, 0.2206, 0.8351], ["O", 0.1247, 0.2925, 0.9604], ["O", 0.3258, 0.8217, 0.9165], ["Al", 0.1813, 0.6853, 0.9417], ["Al", 0.9991, 0.3387, 0.9403], ["O", 0.8333, 0.3035, 0.8094], ["Al", 0.839, 0.2787, 0.7711], ["Al", 0.3302, 0.7869, 0.7236], ["Al", 0.1196, 0.021, 0.8872], ["O", 0.6104, 0.0353, 0.9145], ["O", 0.4097, 0.9685, 0.7354], ["Al", 0.363, 0.1055, 0.7326], ["O", 0.7034, 0.4848, 0.7193], ["Al", 0.6258, 0.0166, 0.8778], ["O", 0.3349, 0.1803, 0.6532], ["Al", 0.1945, 0.552, 0.6709], ["Al", 0.6849, 0.66, 0.6677], ["Al", 0.0589, 0.5289, 0.7265], ["Al", 0.0092, 0.4223, 0.8246], ["Al", 0.3747, 0.351, 0.7719], ["O", 0.6299, 0.7704, 0.6506], ["O", 0.7913, 0.7948, 0.8555], ["O", 0.541, 0.0296, 0.9631], ["O", 0.5328, 0.5051, 0.9618], ["Ga", 0.4837, 0.3134, 0.676], ["O", 0.8784, 0.8801, 0.795], ["O", 0.852, 0.3354, 0.9168], ["O", 0.6318, 0.278, 0.6559], ["O", 0.5438, 0.9865, 0.6545], ["Ga", 0.5035, 0.3387, 0.9455], ["O", 0.7697, 0.0094, 0.8124], ["Al", 0.6928, 0.1814, 0.9404], ["O", 0.2244, 0.0519, 0.7073], ["O", 0.2046, 0.6578, 0.7498], ["Ga", 0.0357, 0.9764, 0.7241], ["O", 0.6418, 0.3027, 0.9578], ["O", 0.264, 0.9938, 0.881], ["O", 0.0182, 0.0293, 0.6536], ["O", 0.576, 0.2641, 0.8677], ["O", 0.0588, 0.1573, 0.705], ["O", 0.1821, 0.3937, 0.6553], ["O", 0.1521, 0.4599, 0.7068], ["O", 0.1842, 0.1678, 0.9111], ["Al", 0.9871, 0.8221, 0.7795], ["Ga", 0.4168, 0.1167, 0.8549], ["Al", 0.61, 0.4251, 0.8804], ["O", 0.3323, 0.3776, 0.8075], ["Al", 0.6884, 0.8536, 0.7204], ["O", 0.9809, 0.8072, 0.7033], ["O", 0.5079, 0.2403, 0.7129], ["O", 0.3939, 0.3962, 0.7023], ["O", 0.6527, 0.6795, 0.706], ["O", 0.8433, 0.6793, 0.6548], ["Al", 0.5978, 0.0483, 0.7377], ["Al", 0.9687, 0.2853, 0.8742], ["Al", 0.2174, 0.0597, 0.793], ["O", 0.3595, 0.1796, 0.7675], ["O", 0.0769, 0.6423, 0.9084], ["O", 0.0392, 0.0013, 0.9619], ["O", 0.5921, 0.8017, 0.9545], ["O", 0.7995, 0.1376, 0.8665], ["O", 0.5151, 0.4986, 0.7592], ["O", 0.2965, 0.3343, 0.8629], ["Al", 0.8149, 0.9803, 0.7736], ["O", 0.584, 0.5247, 0.8536], ["O", 0.9578, 0.5734, 0.7041], ["Al", 0.677, 0.1515, 0.6693], ["Al", 0.1662, 0.1651, 0.9488], ["Al", 0.0517, 0.7098, 0.6777], ["O", 0.4318, 0.624, 0.847], ["O", 0.0616, 0.507, 0.959], ["O", 0.9152, 0.1703, 0.7669]]}, "structure_after_r2scan": {"lattice_angstrom": [[9.567, 5.524, 0.0], [-9.567, 5.524, 0.0], [0.0, 0.0, 45.684]], "sites_fractional": [["Ga", 0.0061, 0.5054, 0.615], ["Ga", 0.1677, 0.8339, 0.6139], ["Ga", 0.0003, 0.0007, 0.6131], ["Ga", 0.1716, 0.3418, 0.6172], ["Ga", 0.3388, 0.6672, 0.6136], ["Ga", 0.3351, 0.1691, 0.6125], ["Ga", 0.5057, 0.4978, 0.6146], ["Ga", 0.6661, 0.8259, 0.6117], ["Ga", 0.5036, 0.997, 0.6137], ["Ga", 0.6647, 0.3294, 0.616], ["Ga", 0.8384, 0.6664, 0.6148], ["Ga", 0.8385, 0.1709, 0.6132], ["N", 0.1733, 0.6713, 0.5995], ["N", 0.3372, 0.0007, 0.6009], ["N", 0.1675, 0.1714, 0.6006], ["N", 0.3412, 0.5014, 0.6005], ["N", 0.5029, 0.8331, 0.599], ["N", 0.5028, 0.3319, 0.5998], ["N", 0.6711, 0.6622, 0.5991], ["N", 0.8324, 0.9992, 0.6006], ["N", 0.6686, 0.1661, 0.6003], ["N", 0.8335, 0.4961, 0.6017], ["N", 0.0016, 0.8346, 0.5996], ["N", 0.004, 0.3376, 0.6005], ["Ga", 0.1676, 0.6673, 0.5573], ["Ga", 0.3338, 0.9997, 0.5575], ["Ga", 0.1668, 0.1685, 0.5577], ["Ga", 0.3344, 0.4997, 0.5579], ["Ga", 0.4997, 0.8331, 0.5568], ["Ga", 0.5011, 0.3338, 0.5573], ["Ga", 0.6672, 0.6652, 0.557], ["Ga", 0.8333, 0.0001, 0.5573], ["Ga", 0.667, 0.1671, 0.5576], ["Ga", 0.8333, 0.4991, 0.5583], ["Ga", 0.9998, 0.8331, 0.5572], ["Ga", 0.0015, 0.3348, 0.5578], ["N", 0.0, 0.5, 0.5433], ["N", 0.1667, 0.8333, 0.5433], ["N", 0.0, 0.0, 0.5433], ["N", 0.1667, 0.3333, 0.5433], ["N", 0.3333, 0.6667, 0.5433], ["N", 0.3333, 0.1667, 0.5433], ["N", 0.5, 0.5, 0.5433], ["N", 0.6667, 0.8333, 0.5433], ["N", 0.5, 0.0, 0.5433], ["N", 0.6667, 0.3333, 0.5433], ["N", 0.8333, 0.6667, 0.5433], ["N", 0.8333, 0.1667, 0.5433], ["Ga", 0.0, 0.5, 0.5005], ["Ga", 0.1667, 0.8333, 0.5005], ["Ga", 0.0, 0.0, 0.5005], ["Ga", 0.1667, 0.3333, 0.5005], ["Ga", 0.3333, 0.6667, 0.5005], ["Ga", 0.3333, 0.1667, 0.5005], ["Ga", 0.5, 0.5, 0.5005], ["Ga", 0.6667, 0.8333, 0.5005], ["Ga", 0.5, 0.0, 0.5005], ["Ga", 0.6667, 0.3333, 0.5005], ["Ga", 0.8333, 0.6667, 0.5005], ["Ga", 0.8333, 0.1667, 0.5005], ["N", 0.1667, 0.6667, 0.4865], ["N", 0.3333, 1.0, 0.4865], ["N", 0.1667, 0.1667, 0.4865], ["N", 0.3333, 0.5, 0.4865], ["N", 0.5, 0.8333, 0.4865], ["N", 0.5, 0.3333, 0.4865], ["N", 0.6667, 0.6667, 0.4865], ["N", 0.8333, 1.0, 0.4865], ["N", 0.6667, 0.1667, 0.4865], ["N", 0.8333, 0.5, 0.4865], ["N", 0.0, 0.8333, 0.4865], ["N", 1.0, 0.3333, 0.4865], ["Ga", 0.1667, 0.6667, 0.4436], ["Ga", 0.3333, 1.0, 0.4436], ["Ga", 0.1667, 0.1667, 0.4436], ["Ga", 0.3333, 0.5, 0.4436], ["Ga", 0.5, 0.8333, 0.4436], ["Ga", 0.5, 0.3333, 0.4436], ["Ga", 0.6667, 0.6667, 0.4436], ["Ga", 0.8333, 1.0, 0.4436], ["Ga", 0.6667, 0.1667, 0.4436], ["Ga", 0.8333, 0.5, 0.4436], ["Ga", 0.0, 0.8333, 0.4436], ["Ga", 1.0, 0.3333, 0.4436], ["N", 0.0, 0.5, 0.4296], ["N", 0.1667, 0.8333, 0.4296], ["N", 0.0, 0.0, 0.4296], ["N", 0.1667, 0.3333, 0.4296], ["N", 0.3333, 0.6667, 0.4296], ["N", 0.3333, 0.1667, 0.4296], ["N", 0.5, 0.5, 0.4296], ["N", 0.6667, 0.8333, 0.4296], ["N", 0.5, 0.0, 0.4296], ["N", 0.6667, 0.3333, 0.4296], ["N", 0.8333, 0.6667, 0.4296], ["N", 0.8333, 0.1667, 0.4296], ["Ga", 0.0, 0.5, 0.3868], ["Ga", 0.1667, 0.8333, 0.3868], ["Ga", 0.0, 0.0, 0.3868], ["Ga", 0.1667, 0.3333, 0.3868], ["Ga", 0.3333, 0.6667, 0.3868], ["Ga", 0.3333, 0.1667, 0.3868], ["Ga", 0.5, 0.5, 0.3868], ["Ga", 0.6667, 0.8333, 0.3868], ["Ga", 0.5, 0.0, 0.3868], ["Ga", 0.6667, 0.3333, 0.3868], ["Ga", 0.8333, 0.6667, 0.3868], ["Ga", 0.8333, 0.1667, 0.3868], ["N", 0.1667, 0.6667, 0.3728], ["N", 0.3333, 1.0, 0.3728], ["N", 0.1667, 0.1667, 0.3728], ["N", 0.3333, 0.5, 0.3728], ["N", 0.5, 0.8333, 0.3728], ["N", 0.5, 0.3333, 0.3728], ["N", 0.6667, 0.6667, 0.3728], ["N", 0.8333, 1.0, 0.3728], ["N", 0.6667, 0.1667, 0.3728], ["N", 0.8333, 0.5, 0.3728], ["N", 0.0, 0.8333, 0.3728], ["N", 1.0, 0.3333, 0.3728], ["H", 0.3333, 1.0, 0.3504], ["H", 0.1667, 0.1667, 0.3504], ["H", 0.3333, 0.5, 0.3504], ["H", 0.5, 0.8333, 0.3504], ["H", 0.6667, 0.6667, 0.3504], ["H", 0.6667, 0.1667, 0.3504], ["H", 0.8333, 0.5, 0.3504], ["H", 0.0, 0.8333, 0.3504], ["H", 1.0, 0.3333, 0.3504], ["Ga", 0.0037, 0.5005, 0.9987], ["Ga", 0.1601, 0.8286, 0.9997], ["Ga", 0.9965, 0.9961, 0.0022], ["Ga", 0.1604, 0.3322, 0.0002], ["Ga", 0.3312, 0.6729, 0.0009], ["Ga", 0.3313, 0.1674, 0.0024], ["Ga", 0.4997, 0.5015, 0.0014], ["Ga", 0.6525, 0.826, 0.9951], ["Ga", 0.5011, 0.0024, 0.002], ["Ga", 0.665, 0.33, 0.9994], ["Ga", 0.8271, 0.6676, 0.9986], ["Ga", 0.8315, 0.1668, 0.0003], ["N", 0.1618, 0.6658, 0.0151], ["N", 0.3286, 0.9977, 0.0133], ["N", 0.1633, 0.1669, 0.015], ["N", 0.3295, 0.5007, 0.0126], ["N", 0.5001, 0.8349, 0.015], ["N", 0.5008, 0.3337, 0.0145], ["N", 0.663, 0.6702, 0.0139], ["N", 0.8251, 0.9941, 0.0114], ["N", 0.6682, 0.1697, 0.0153], ["N", 0.8328, 0.4999, 0.0114], ["N", 0.9966, 0.8308, 0.015], ["N", 0.9971, 0.3332, 0.0146], ["Ga", 0.1657, 0.6665, 0.057], ["Ga", 0.3322, 0.9988, 0.0566], ["Ga", 0.1661, 0.167, 0.0573], ["Ga", 0.3326, 0.5002, 0.0563], ["Ga", 0.5012, 0.8334, 0.0569], ["Ga", 0.5011, 0.3338, 0.0571], ["Ga", 0.6671, 0.6688, 0.0563], ["Ga", 0.8306, 0.9981, 0.0557], ["Ga", 0.6673, 0.1677, 0.0572], ["Ga", 0.8338, 0.5004, 0.0555], ["Ga", 0.9997, 0.8324, 0.057], ["Ga", 0.9996, 0.3338, 0.0569], ["N", 0.0, 0.5, 0.0709], ["N", 0.1667, 0.8333, 0.0709], ["N", 0.0, 0.0, 0.0709], ["N", 0.1667, 0.3333, 0.0709], ["N", 0.3333, 0.6667, 0.0709], ["N", 0.3333, 0.1667, 0.0709], ["N", 0.5, 0.5, 0.0709], ["N", 0.6667, 0.8333, 0.0709], ["N", 0.5, 0.0, 0.0709], ["N", 0.6667, 0.3333, 0.0709], ["N", 0.8333, 0.6667, 0.0709], ["N", 0.8333, 0.1667, 0.0709], ["Ga", 0.0, 0.5, 0.1137], ["Ga", 0.1667, 0.8333, 0.1137], ["Ga", 0.0, 0.0, 0.1137], ["Ga", 0.1667, 0.3333, 0.1137], ["Ga", 0.3333, 0.6667, 0.1137], ["Ga", 0.3333, 0.1667, 0.1137], ["Ga", 0.5, 0.5, 0.1137], ["Ga", 0.6667, 0.8333, 0.1137], ["Ga", 0.5, 0.0, 0.1137], ["Ga", 0.6667, 0.3333, 0.1137], ["Ga", 0.8333, 0.6667, 0.1137], ["Ga", 0.8333, 0.1667, 0.1137], ["N", 0.1667, 0.6667, 0.1277], ["N", 0.3333, 1.0, 0.1277], ["N", 0.1667, 0.1667, 0.1277], ["N", 0.3333, 0.5, 0.1277], ["N", 0.5, 0.8333, 0.1277], ["N", 0.5, 0.3333, 0.1277], ["N", 0.6667, 0.6667, 0.1277], ["N", 0.8333, 1.0, 0.1277], ["N", 0.6667, 0.1667, 0.1277], ["N", 0.8333, 0.5, 0.1277], ["N", 0.0, 0.8333, 0.1277], ["N", 1.0, 0.3333, 0.1277], ["Ga", 0.1667, 0.6667, 0.1706], ["Ga", 0.3333, 1.0, 0.1706], ["Ga", 0.1667, 0.1667, 0.1706], ["Ga", 0.3333, 0.5, 0.1706], ["Ga", 0.5, 0.8333, 0.1706], ["Ga", 0.5, 0.3333, 0.1706], ["Ga", 0.6667, 0.6667, 0.1706], ["Ga", 0.8333, 1.0, 0.1706], ["Ga", 0.6667, 0.1667, 0.1706], ["Ga", 0.8333, 0.5, 0.1706], ["Ga", 0.0, 0.8333, 0.1706], ["Ga", 1.0, 0.3333, 0.1706], ["N", 0.0, 0.5, 0.1846], ["N", 0.1667, 0.8333, 0.1846], ["N", 0.0, 0.0, 0.1846], ["N", 0.1667, 0.3333, 0.1846], ["N", 0.3333, 0.6667, 0.1846], ["N", 0.3333, 0.1667, 0.1846], ["N", 0.5, 0.5, 0.1846], ["N", 0.6667, 0.8333, 0.1846], ["N", 0.5, 0.0, 0.1846], ["N", 0.6667, 0.3333, 0.1846], ["N", 0.8333, 0.6667, 0.1846], ["N", 0.8333, 0.1667, 0.1846], ["Ga", 0.0, 0.5, 0.2274], ["Ga", 0.1667, 0.8333, 0.2274], ["Ga", 0.0, 0.0, 0.2274], ["Ga", 0.1667, 0.3333, 0.2274], ["Ga", 0.3333, 0.6667, 0.2274], ["Ga", 0.3333, 0.1667, 0.2274], ["Ga", 0.5, 0.5, 0.2274], ["Ga", 0.6667, 0.8333, 0.2274], ["Ga", 0.5, 0.0, 0.2274], ["Ga", 0.6667, 0.3333, 0.2274], ["Ga", 0.8333, 0.6667, 0.2274], ["Ga", 0.8333, 0.1667, 0.2274], ["N", 0.1667, 0.6667, 0.2414], ["N", 0.3333, 1.0, 0.2414], ["N", 0.1667, 0.1667, 0.2414], ["N", 0.3333, 0.5, 0.2414], ["N", 0.5, 0.8333, 0.2414], ["N", 0.5, 0.3333, 0.2414], ["N", 0.6667, 0.6667, 0.2414], ["N", 0.8333, 1.0, 0.2414], ["N", 0.6667, 0.1667, 0.2414], ["N", 0.8333, 0.5, 0.2414], ["N", 0.0, 0.8333, 0.2414], ["N", 1.0, 0.3333, 0.2414], ["H", 0.3333, 1.0, 0.2637], ["H", 0.1667, 0.1667, 0.2637], ["H", 0.3333, 0.5, 0.2637], ["H", 0.5, 0.8333, 0.2637], ["H", 0.6667, 0.6667, 0.2637], ["H", 0.6667, 0.1667, 0.2637], ["H", 0.8333, 0.5, 0.2637], ["H", 0.0, 0.8333, 0.2637], ["H", 1.0, 0.3333, 0.2637], ["Ga", 0.7146, 0.1294, 0.8286], ["Al", 0.0806, 0.26, 0.7774], ["O", 0.4793, 0.7961, 0.7087], ["Ga", 0.9035, 0.0823, 0.6774], ["O", 0.8417, 0.9057, 0.7394], ["O", 0.8322, 0.1758, 0.6544], ["Al", 0.4074, 0.4574, 0.839], ["Al", 0.1969, 0.3254, 0.7108], ["O", 0.0994, 0.1376, 0.7991], ["O", 0.3273, 0.1993, 0.9621], ["O", 0.7835, 0.5369, 0.8897], ["O", 0.8962, 0.6616, 0.7606], ["O", 0.1436, 0.8555, 0.6538], ["Ga", 0.8728, 0.9423, 0.8323], ["Al", 0.1975, 0.7984, 0.8881], ["O", 0.0693, 0.3247, 0.9049], ["Al", 0.6873, 0.3119, 0.7265], ["Ga", 0.5393, 0.6274, 0.9327], ["O", 0.9477, 0.4267, 0.8623], ["O", 0.4771, 0.3708, 0.9085], ["O", 0.8279, 0.705, 0.9602], ["Al", 0.5953, 0.6947, 0.8663], ["Al", 0.8529, 0.7241, 0.8831], ["O", 0.7273, 0.9507, 0.6893], ["O", 0.1163, 0.7942, 0.9593], ["O", 0.6476, 0.1945, 0.7594], ["O", 0.5583, 0.8396, 0.8654], ["O", 0.0359, 0.0511, 0.8556], ["O", 0.0494, 0.2923, 0.8399], ["O", 0.3588, 0.537, 0.9177], ["O", 0.1015, 0.9585, 0.7594], ["O", 0.2911, 0.1236, 0.8274], ["O", 0.5496, 0.4827, 0.6546], ["O", 0.1111, 0.8634, 0.8063], ["Al", 0.8617, 0.636, 0.7242], ["O", 0.259, 0.7732, 0.8538], ["Al", 0.5408, 0.5, 0.723], ["O", 0.3544, 0.6821, 0.6542], ["O", 0.6431, 0.9312, 0.7524], ["O", 0.8376, 0.197, 0.9603], ["Al", 0.5188, 0.8212, 0.6701], ["O", 0.0918, 0.419, 0.7886], ["Al", 0.4699, 0.8722, 0.9406], ["O", 0.0484, 0.5646, 0.6531], ["Ga", 0.2677, 0.3648, 0.9013], ["O", 0.6792, 0.1587, 0.7072], ["O", 0.8819, 0.3893, 0.7424], ["Ga", 0.1665, 0.0211, 0.669], ["Al", 0.108, 0.7481, 0.8333], ["O", 0.064, 0.5949, 0.8136], ["O", 0.2092, 0.3104, 0.7501], ["O", 0.3268, 0.7306, 0.9638], ["O", 0.9788, 0.8648, 0.908], ["O", 0.5288, 0.0314, 0.8439], ["Al", 0.9835, 0.8301, 0.946], ["O", 0.202, 0.7117, 0.6944], ["O", 0.662, 0.6872, 0.9017], ["Al", 0.9114, 0.4879, 0.8952], ["Al", 0.1961, 0.611, 0.7875], ["Al", 0.4036, 0.7622, 0.8394], ["O", 0.3524, 0.7321, 0.8026], ["O", 0.0163, 0.7502, 0.8641], ["Al", 0.1674, 0.2125, 0.8349], ["O", 0.1187, 0.2876, 0.9603], ["O", 0.3187, 0.8158, 0.9164], ["Al", 0.1749, 0.6806, 0.9416], ["Al", 0.9921, 0.3336, 0.9401], ["O", 0.8216, 0.2965, 0.8092], ["Al", 0.8265, 0.2706, 0.771], ["Al", 0.3177, 0.7787, 0.7235], ["Al", 0.1103, 0.0143, 0.887], ["O", 0.6026, 0.0294, 0.9144], ["O", 0.3968, 0.9607, 0.7352], ["Al", 0.3507, 0.098, 0.7325], ["O", 0.6918, 0.4762, 0.7192], ["Al", 0.6152, 0.0084, 0.8776], ["O", 0.3263, 0.1729, 0.6534], ["Al", 0.1883, 0.5495, 0.6711], ["Al", 0.6784, 0.6539, 0.6679], ["Al", 0.0465, 0.5187, 0.7265], ["Al", 0.9975, 0.4146, 0.8245], ["Al", 0.3624, 0.343, 0.7718], ["O", 0.625, 0.7645, 0.6504], ["O", 0.781, 0.7881, 0.8553], ["O", 0.5374, 0.0241, 0.9632], ["O", 0.5277, 0.4999, 0.9617], ["Ga", 0.4743, 0.3068, 0.6761], ["O", 0.8649, 0.8717, 0.7949], ["O", 0.8444, 0.3307, 0.917], ["O", 0.6242, 0.2732, 0.6559], ["O", 0.5367, 0.9812, 0.6544], ["Ga", 0.4978, 0.3333, 0.9453], ["O", 0.7583, 0.0032, 0.8123], ["Al", 0.6862, 0.1754, 0.9404], ["O", 0.2114, 0.0471, 0.7076], ["O", 0.1917, 0.6492, 0.7495], ["Ga", 0.0225, 0.9671, 0.7244], ["O", 0.6355, 0.2969, 0.958], ["O", 0.2546, 0.987, 0.8813], ["O", 0.0069, 0.0216, 0.6539], ["O", 0.5653, 0.2574, 0.8672], ["O", 0.0438, 0.1503, 0.7051], ["O", 0.1756, 0.3918, 0.6551], ["O", 0.1426, 0.4535, 0.7067], ["O", 0.1765, 0.161, 0.911], ["Al", 0.9728, 0.8124, 0.7797], ["Ga", 0.4058, 0.1093, 0.8547], ["Al", 0.6018, 0.4185, 0.8802], ["O", 0.3225, 0.3694, 0.8075], ["Al", 0.6749, 0.8447, 0.7209], ["O", 0.9685, 0.798, 0.7036], ["O", 0.4963, 0.2314, 0.7127], ["O", 0.3818, 0.3869, 0.7021], ["O", 0.6413, 0.6718, 0.7059], ["O", 0.8371, 0.6722, 0.6551], ["Al", 0.5849, 0.0398, 0.7378], ["Al", 0.9591, 0.2778, 0.8739], ["Al", 0.2041, 0.0507, 0.7929], ["O", 0.346, 0.1713, 0.7672], ["O", 0.0691, 0.6358, 0.9085], ["O", 0.0351, 0.997, 0.962], ["O", 0.5842, 0.7946, 0.9546], ["O", 0.7893, 0.1302, 0.8663], ["O", 0.5023, 0.4902, 0.7588], ["O", 0.286, 0.3257, 0.8628], ["Al", 0.8021, 0.9723, 0.7738], ["O", 0.5738, 0.5176, 0.8537], ["O", 0.9473, 0.5651, 0.704], ["Al", 0.6678, 0.1459, 0.6692], ["Al", 0.1607, 0.1605, 0.9486], ["Al", 0.0401, 0.7021, 0.6776], ["O", 0.4199, 0.6145, 0.8472], ["O", 0.0561, 0.5023, 0.959], ["O", 0.9023, 0.1621, 0.7669]]}, "definitions": "The barrier for holes is the channel's valence edge less the insulator's, and that for electrons is the insulator's conduction edge less the channel's. By our own rule, the glass's valence edge passes over one filled level for every 20 anions, which in oxides usually puts it 0.2 to 0.7 eV under the highest, and with nitrogen can put it further. Its conduction edge passes over up to as many empty levels that are spread over fewer than ten atoms.", "run_times": ["r²SCAN and HSE06 on the channel's crystal (4 atoms): 11 s on 16 vCPUs (Intel Xeon).", "melt, quench and vibrations of the glass with PET-MAD, 6 runs (125 atoms): 2,874 to 4,564 s each on 4 vCPUs (AMD EPYC).", "r²SCAN relaxation of the glass in the DFT code, 6 runs (125 atoms): 117 to 201 s each on 16 vCPUs (AMD EPYC).", "levels of the glass in the DFT code, once with HSE06 and twice with dielectric-dependent PBE0, 6 runs (125 atoms): 174 to 413 s each on 16 vCPUs (AMD EPYC, Intel Xeon).", "melt and quench of the insulator on the channel with PET-MAD, 10 runs (302 atoms): 736 to 3,460 s each on 16 vCPUs (AMD EPYC, Intel Xeon).", "r²SCAN relaxation of the stack in the DFT code, 10 runs (392 atoms): 294 to 611 s each on 16 vCPUs (AMD EPYC, Intel Xeon)."]}